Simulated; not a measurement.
{"formula": "Pd4CuGaP", "space_group": "P4/mmm", "property": "electric field gradients and quadrupole couplings", "method": {"name": "r²SCAN", "program": "dft", "known_error": "In our tests on 74 crystals, 83 quadrupole couplings of various elements lay typically 10% from the measured ones, and within 25% four times in five, though small ones can be far off."}, "notes": ["The gradients are for atoms at rest. Vzz is the tensor's principal value of largest size. A coupling is the size of eQVzz/h, for the isotope's tabulated quadrupole moment Q (Stone, IAEA, INDC(NDS)-0833, 2021)."], "caution": "Some of these results are doubtful; see the notes after them.", "values": {"sites": {"Pd": {"Vzz_1e21_V_per_m2": null}, "Cu": {"Vzz_1e21_V_per_m2": -1.03, "asymmetry": 0.0, "Vzz_axis": "along c", "isotope": "63Cu", "quadrupole_coupling_size_MHz": 5.5, "highest_NQR_line_MHz": 2.75}, "Ga": {"Vzz_1e21_V_per_m2": -2.38, "asymmetry": 0.0, "isotope": "69Ga", "quadrupole_coupling_size_MHz": 9.86, "highest_NQR_line_MHz": 4.93}, "P": {"Vzz_1e21_V_per_m2": 1.48, "asymmetry": 0.0}}}, "structure": {"cell": {"a": 3.928, "c": 6.518}, "sites": [["Pd", "4i", 0, 0.5, 0.2791], ["Cu", "1a", 0, 0, 0], ["Ga", "1c", 0.5, 0.5, 0], ["P", "1b", 0, 0, 0.5]], "relaxed_in": "r²SCAN", "starting_structure": "a calculated one, made by putting other elements into a structure from the Materials Project or the Crystallography Open Database and relaxing it with the learned potential PET-OMat"}, "ground_state": {"method": "r²SCAN", "program": "dft", "energy_above_hull_meV_per_atom": 23, "magnetic_order": "none"}, "notes_on_the_results": {"notes": ["In 10²¹ V/m², Vzz comes out as −2.15 (asymmetry 0.07) at Pd. That isn't given as a value, since it's what is left of large parts that cancel, on which our codes have disagreed.", "At Cu, a coarser mesh of k-points changes the gradient by 6%.", "By Löwdin's projections, Cu's d orbitals hold 9.76 electrons, and dxy + dx²−y² − (dxz + dyz)/2 − dz² is 0.00, with z along the axis of Vzz. These counts move charge from anions to cations, so they compare only between sites with like neighbours, and to about 0.03 electron. A positive imbalance makes Vzz more positive, but uneven p orbitals, which aren't counted, often outweigh it.", "At Ga and P, a coarser mesh of k-points may change the gradient by up to a quarter, or by 0.04 × 10²¹ V/m² where it is small."]}, "run_times": {"this_property": ["r²SCAN single point with electric field gradients (7 atoms, 3,872 k-points): 15 s on 16 vCPUs (AMD EPYC).", "r²SCAN single point with electric field gradients (7 atoms, 1,792 k-points): 19 s on 4 vCPUs (AMD EPYC).", "r²SCAN single point (7 atoms, 810 k-points): 19 s on 4 vCPUs (AMD EPYC).", "Together these used 6.5 vCPU-minutes."]}}